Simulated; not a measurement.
{"formula": "BiGa2S4", "space_group": "P4/nnc", "property": "a calculation that gave no result", "of": {"calculation": "a search for hops in a learned potential", "settings": {"ion": "S", "by": "vacancy"}}, "method": {"name": "a search for hops in a learned potential, for the crystal as relaxed in r²SCAN", "program": "UPET 0.3.1, and the DFT code"}, "notes": ["The remaining notes are on the crystal's structure and ground state.", "Without spin–orbit coupling, the gap in r²SCAN of a compound of Pb, Bi or Po can be far wider than the real one, as it is in PbTe and Bi₂Te₃.", "With spin–orbit coupling a gap in r²SCAN is usually too narrow, so it needn't be nearer the real one than the gap without."], "structure": {"origin_choice": 2, "cell": {"a": 7.594, "c": 12.115}, "sites": [["Bi", "4e", 0.25, 0.25, 0.1201], ["Ga", "4c", 0.25, 0.75, 0.75], ["Ga", "4d", 0.25, 0.75, 0], ["S", "16k", 0.0891, 0.5903, 0.6252]], "relaxed_in": "r²SCAN", "starting_structure": "a calculated one from the Materials Project"}, "ground_state": {"method": "r²SCAN", "program": "dft", "energy_above_hull_meV_per_atom": 0, "magnetic_order": "none"}, "notes_on_the_results": {"notes": ["No barrier is given for S by vacancies in all three directions, since the search in the learned potential failed to reach the saddle of a hop that may decide the barrier, and a second search, in PET-OMat, gave no sound path either. So DFT had no sound path to calculate. The search ran in the learned potential PET-MAD, in a supercell of 56 atoms that repeats every 10.7 Å, with the crystal's lattice held. The vacancy and its saddles were then relaxed again in a cell of 224 atoms (19.4 Å), whose energies are given. The potential has no notion of charge. Energies are counted from the vacancy's lowest form. The lowest hops are one of 3.44 Å along ⟨110⟩, with its saddle at 0.73 eV (1.25 in the smaller cell); one of 3.59 Å, at 0.75 eV (1.19 in the smaller cell); another of 3.59 Å, at 0.95 eV (1.35 in the smaller cell); one of 3.88 Å in the bc plane, at 1.31 eV (1.83 in the smaller cell); one of 3.89 Å in the ac plane, at 1.84 eV (2.29 in the smaller cell). Of 8 candidate hops, 6 were followed to a saddle. As the potential relaxes them, without DFT, the hops that it followed to a saddle cross the crystal in all three directions at 1.31 eV, which fails a check and may be far off. That figure doesn't count as a value. Halfway along, and roughly relaxed by the potential in the smaller cell, one hop whose saddle wasn't reached lies at 1.86 eV. The search broke down there, so that is no result. Every barrier, place, length and energy here, but the perfect crystal's, comes from structures that the learned potential relaxed and DFT didn't. The potential's own figures are also in doubt, since the top of a hop that may decide the barrier changes from 1.25 to 0.73 eV between supercells of 56 and 224 atoms. So large a fall of the potential's barrier probably isn't an effect of the cell's size. In 16 of 18 such falls that we tested, the saddle had slid off as it was relaxed again in the larger cell. Fixed settings of the search for hops, unless a run says otherwise: BFGS relaxes the defect's forms to 0.015 eV/Å or for 150 steps, whichever comes first. A band starts with 5 to 9 images between its ends, and has springs of 1 eV/Å² and the improved tangent. FIRE moves it to 0.3 eV/Å or for 25 steps, and then, with its top image climbing and looser limits for the others, to 0.04 eV/Å or for 80 steps. A band that passes a resting place is split there. A top image that hasn't settled is then moved on its own, by BFGS. A hop is given up if its ends relax to other places, if over 0.12 eV/Å is left on its top image, or if an atom jumps over 2.2 Å between images. In a larger cell BFGS relaxes each form and saddle to 0.01 eV/Å or for 110 steps, with a saddle kept from moving along its band. Any band still running 120 minutes into the search is stopped, and so is any relaxation at 180 minutes. Within one search, any second potential only recalculates the energies, with no atom moved, and its figures aren't given here."]}, "run_times": {"this_calculation": ["The learned potential PET-MAD, relaxations and nudged elastic bands for a vacancy's hops (55 atoms, at least 6 paths, minima and saddles relaxed again with 223 atoms): 8.4 min on 16 vCPUs (AMD EPYC).", "The learned potential PET-OMat, relaxations and nudged elastic bands for a vacancy's hops (55 atoms, at least 7 paths, minima and saddles relaxed again with 223 atoms): 9.5 min on 16 vCPUs (AMD EPYC).", "Together these used 4.8 vCPU-hours."]}}